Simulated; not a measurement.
{"formula": "Li3NbO4", "space_group": "I-43m", "property": "thermal expansion", "method": {"name": "the quasi-harmonic approximation to first order (Grüneisen's relation), by finite displacements in r²SCAN", "program": "The DFT code for the forces and stresses, with our own scripts for the phonons and their sums", "known_error": "In our test of r²SCAN on 31 insulators without moments, mostly simple and all bonded in three dimensions, the mean coefficient near 300 K was typically 9% from the measured one, and nine in ten were within 20%."}, "notes": ["The phonons are frozen waves at one special wavevector, in a supercell of 64 atoms, with the crystal pulled and pushed by up to 0.8%.", "The modes and the stiffness are kept as at 0 K, so above 300 K a real crystal's coefficient usually rises further than these do.", "The full quasi-harmonic approximation, which lets the crystal soften as it swells, tends to overshoot in insulators. Here the full approximation takes each frequency as a straight line in the strain. In our test on seven cubic crystals, a fifth to a third of its rise over the first-order value came from that simplification.", "In our test, a finer set of wavevectors typically moved the Grüneisen parameter of a group of modes by under 0.1, but by up to 0.4, and its mean frequency by up to 6%.", "The listed modes are at the volume of 0 K, and their Grüneisen parameters are for pressure from all sides. A single mode's is less sure than a group's, above all at a low frequency.", "Left out are defects, melting and other changes of phase, and any anharmonicity beyond the modes' shift with strain.", "A mean coefficient is over the directions, and at one temperature unless a range is named. The bulk moduli are Reuss's bound. Those at 0 and 300 K are the static lattice's at those temperatures' volumes, so they have only the softening that comes from swelling. The modes are grouped by frequency, and their Grüneisen parameters are weighted by heat capacity. Those, the thermal pressures and any compliances are at the volume of 0 K with zero-point motion, and the mean coefficient is the thermal pressure over three times the modulus there.", "The remaining notes are on the crystal's structure and ground state.", "In a wide-gap oxide of Ti, V, Nb, Ta, Mo or W, the gap in r²SCAN is typically 0 to 15% below the measured edge of absorption, by our tests."], "values": {"mean_linear_expansion_at_300_K_1e-6_per_K": 19.4, "mean_linear_expansion_by_temperature_1e-6_per_K": {"100 K": 6.9, "200 K": 15.7, "300 K": 19.4, "400 K": 21, "500 K": 22, "700 K": 23, "1000 K": null, "1300 K": null}, "mean_linear_expansion_from_300_to_1000_K_1e-6_per_K": null, "fully_quasi_harmonic_expansion_at_300_K_1e-6_per_K": 22, "mean_gruneisen_parameter_at_300_K": 1.7, "mean_frequency_by_third_of_the_modes_cm-1": {"lowest": 210, "middle": 335, "highest": 578}, "gruneisen_parameter_by_third_of_the_modes": {"lowest": 1.9, "middle": 2.1, "highest": 0.8}, "part_of_mean_expansion_by_third_of_the_modes_1e-6_per_K": {"lowest": 8.9, "middle": 8.3, "highest": 2.1}, "thermal_pressure_at_300_K_MPa_per_K": 5.7, "zero_point_swelling_percent_of_volume": 1.6, "volume_at_300_K_Å3_per_atom": 9.49, "density_at_300_K_g_per_cm3": 3.89, "static_bulk_modulus_GPa": 104, "bulk_modulus_at_0_K_GPa": 98, "bulk_modulus_at_300_K_GPa": 94, "heat_capacity_at_constant_pressure_at_300_K_J_per_K_mol_atoms": 19.5, "specific_heat_at_300_K_J_per_g_K": 0.878, "calculated_wavevectors": [{"at": "H", "modes_as_cm-1_and_gruneisen_parameter": [[124, 0.7], [124, 0.7], [124, 0.7], [124, 0.9], [124, 0.9], [124, 0.9], [161, 2.6], [161, 2.6], [185, 0.66], [185, 0.66], [185, 0.66], [202, 4.72], [202, 4.72], [202, 4.72], [223, 2.45], [223, 2.45], [223, 2.45], [230, 1.13], [230, 1.13], [230, 1.13], [251, 1.61], [251, 1.61], [252, 3.49], [252, 3.49], [252, 3.49], [256, 2.29], [256, 2.29], [256, 2.29], [258, 0.82], [280, 1.49], [280, 1.49], [280, 1.49], [283, 2.36], [283, 2.36], [283, 2.36], [291, 3.03], [295, 2.62], [295, 2.62], [295, 2.62], [296, 2.29], [296, 2.29], [316, 2.04], [316, 2.04], [316, 2.04], [328, 2.33], [328, 2.33], [328, 2.33], [332, 2.19], [332, 2.19], [332, 2.19], [334, 2.87], [339, 2.62], [339, 2.62], [360, 1.91], [360, 1.91], [372, 0.98], [372, 0.98], [372, 0.98], [374, 1.61], [374, 1.61], [374, 1.61], [399, 1.1], [399, 1.1], [399, 1.1], [421, 0.63], [435, 0.71], [435, 0.71], [435, 0.71], [439, 1.37], [439, 1.37], [439, 1.37], [446, 0.83], [446, 0.83], [446, 0.48], [488, 0.56], [488, 0.56], [492, 0.71], [492, 0.71], [492, 0.71], [526, 0.6], [577, 0.84], [583, 0.63], [583, 0.63], [583, 0.63], [651, 0.82], [651, 0.82], [651, 0.82], [709, 0.64], [709, 0.64], [709, 0.64], [767, 0.62], [767, 0.62], [767, 0.62], [800, 0.57], [800, 0.57], [817, 0.54]]}]}, "measured": ["Measured: volume 9.30 Å³/atom (295 K, diffraction)."], "structure": {"cell": {"a": 8.397}, "sites": [["Li", "24g", 0.1211, 0.1211, 0.3937], ["Nb", "8c", 0.3594, 0.3594, 0.3594], ["O", "8c", 0.1134, 0.1134, 0.1134], ["O", "24g", 0.123, 0.123, 0.6372]], "relaxed_in": "r²SCAN", "starting_structure": "a measured one from the Crystallography Open Database"}, "ground_state": {"method": "r²SCAN", "program": "dft", "energy_above_hull_meV_per_atom": 0, "magnetic_order": "none"}, "notes_on_the_results": {"notes": ["The wavevectors were chosen by the learned potentials PET-OMAD and PET-MAD, which give 23.2 and 20.7 × 10⁻⁶/K for the mean coefficient, on structures that the potentials relaxed and DFT didn't. In our tests on smaller cells such a set typically missed a denser one's mean coefficient by 1%, and one time in ten by 4%.", "By 1000 K its mean length has changed by over 1.7%, beyond which this first-order theory isn't trusted. At face value, and if the crystal stays solid, its mean coefficients in 10⁻⁶/K are 23.2 at 1000 K, 23.4 at 1300 K and an average of 22.2 from 300 to 1000 K, none of which is counted as a result.", "No mode at these wavevectors has a negative Grüneisen parameter.", "In DFT the crystal has no imaginary mode at the wavevectors that were calculated for these numbers, near the volume that zero-point motion gives it. It is stable throughout the zone in the learned potentials PET-OMAD, PET-MAD and PET-OMat, on structures that the potentials relaxed and DFT didn't.", "A separate calculation of its harmonic spectrum, by frozen waves, found no imaginary mode at its own wavevectors."]}, "run_times": {"this_property": ["The learned potential PET-OMAD, relaxation, and quasi-harmonic phonons in supercells (32-atom unit cell): 75 s on 16 vCPUs (AMD EPYC).", "The learned potential PET-MAD, relaxation, and quasi-harmonic phonons in supercells (32-atom unit cell): 69 s on 16 vCPUs (Intel Xeon).", "The learned potential PET-OMat, relaxation, and quasi-harmonic phonons in supercells (32-atom unit cell): 62 s on 16 vCPUs (Intel Xeon).", "r²SCAN single point, 18 runs (32 atoms, 5×5×5 k-mesh): 15 to 23 s each on 4 vCPUs (AMD EPYC), summing to 5.0 min.", "r²SCAN single point, 12 runs (64 atoms, 16 k-points): 15 to 27 s each on 16 vCPUs (AMD EPYC), summing to 4.0 min.", "Together these used 2.3 vCPU-hours."]}}